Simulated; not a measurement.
{"formula": "Zr6CoSn2", "space_group": "P-62m", "property": "plasma frequency and Fermi velocity", "method": {"name": "r²SCAN", "program": "The DFT code and BoltzTraP2 26.3.1", "known_error": "In our tests on 28 metals, its plasma frequencies missed the measured ones by 13% in the median and were mostly too high, most of all in the magnets Fe and FeSn, at 1.7 and 2.6 times the measured."}, "notes": ["BoltzTraP2 interpolated the bands from 120 irreducible k-points. The sums over the Fermi surface are at 300 K, without spin–orbit coupling. The plasma frequency is Drude's, unscreened. All electrons are taken to have one mean free path λ, which isn't calculated. Correlations that make electrons heavier are left out."], "structure": {"cell": {"a": 7.998, "c": 3.479}, "sites": [["Zr", "3f", 0.3962, 0, 0], ["Zr", "3g", 0.7602, 0, 0.5], ["Co", "1a", 0, 0, 0], ["Sn", "2d", "1/3", "2/3", 0.5]], "relaxed_in": "r²SCAN", "starting_structure": "a calculated one from the Materials Project"}, "values": {"plasma_frequency_eV": 3.78, "rms_fermi_velocity_1e5_m_per_s": 3.62, "resistivity_times_mean_free_path_1e-16_ohm_m2": 13.2, "lowest_plasma_frequency_eV": 2.06, "highest_plasma_frequency_eV": 5.86, "resistivity_times_mean_free_path_along_best_axis_1e-16_ohm_m2": 5.8, "resistivity_times_mean_free_path_along_worst_axis_1e-16_ohm_m2": 35.9}, "ground_state": {"method": "r²SCAN", "program": "dft", "energy_above_hull_meV_per_atom": 0, "magnetic_order": "none"}, "notes_on_the_results": {"notes": ["The plasma frequency is 2.06 eV in the ab plane and 5.86 along c, with a root mean square of 3.78. On their own k-mesh, these sums have 0.89 states per eV and atom at the Fermi level.", "The resistivity times λ is 35.9 × 10⁻¹⁶ Ω m² in the ab plane and 5.80 along c, with a harmonic mean of 13.2."]}, "run_times": {"this_property": ["r²SCAN single point with band energies (9 atoms, 275 k-points, bands at 49 k-points): 35 s on 4 vCPUs (AMD EPYC).", "r²SCAN single point with band energies, 2 runs (9 atoms, 275 k-points): 13 s (bands at 120 k-points) and 20 s (bands at 320 k-points) on 16 vCPUs (AMD EPYC).", "BoltzTraP2, band interpolation and Boltzmann transport, 2 runs (9 atoms, 10 bands): 3 s (49 irreducible k-points) and 5 s (120 irreducible k-points) on 4 vCPUs (AMD EPYC).", "Together these used 12 vCPU-minutes."]}}